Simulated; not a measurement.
{"step": "CH3CH2I* → CH3CHI* + H*", "covered_by": "PF3*, 3 in the cell, or 2.9 a nm²", "face": "Ru(0001)", "about": "Part of a network of reactions for the thermal atomic layer deposition of Ru on itself. The slab was cut from the crystal at rev-vdW-DF2's lattice (a = 2.711, c = 4.276 Å), and is 6.4 Å thick, with its lowest 50% of atoms held. In rev-vdW-DF2's tests of this slab with Cl, CO and an adatom, a finer k-mesh than the energies' moved an energy of adsorption by up to 0.01 eV (0.5%), a wider cell (where the site was the same) by 0.01 eV (0.6%), and more held layers by 0.07 eV (3.3%), where the percentages are of those energies' mean size.", "method": "Plane-wave PAW DFT in our DFT code. rev-vdW-DF2 made the structures and vibrations, from starts that learned potentials proposed, and r²SCAN+rVV10, optB88-vdW and RPBE are single points on those structures. optB88-vdW is close kin to rev-vdW-DF2, so their agreement shows little. RPBE has no dispersion, so it binds large fragments too weakly, to the slab and to each other. A star marks what is adsorbed. Energies are electronic, with no zero-point energy unless they say so. PET-MAD ran with D3 dispersion. The slab is Ru64, with its lowest 32 atoms held, in a cell of 1.02 nm² by 25 Å, with a dipole correction. Its k-mesh is 2×2 shifted for structures and 3×3 shifted for energies, which are extrapolated from a Gaussian smearing of 0.2 eV. Each energy had a search for lower electronic states. rev-vdW-DF2's also tested for a magnet, and the other methods have spin only where it found one. In a bond or a structure the slab's atoms are marked (s) and the layer's (l), and z is from the slab's highest atom under the layer alone. Atoms count as bonded within 1.22 times the sum of their covalent radii plus 0.1 Å, and hollows of different stacking aren't told apart. Wavenumbers are with the slab held still, so by the reduced mass the stretch of a bond to one of its atoms is too low, by up to about half where that atom is much the lighter. The layer is held still too, so the stretch of a heavy atom's bond to one of its light atoms can be several times too low. The layer's copies are spectators, and whatever the equation names is added to them. Every structure has that same count, which stay whole on the slab but are arranged anew, and its energy is taken against the layer alone, as its own search arranged it, which needn't be the lowest way. What is added can squeeze the spectators into the rest of a small cell, which can cost more than on a wide face at this coverage. Only a metal atom that is added, bare or in a complex, may bond to spectators, and not if one of its ligands is their like. Any other bond to one counts as another species, and so as another step. Whether such a layer would form, or last at a process's temperature, isn't tested here. Each reactant and product is at its lowest found, in a cell of its own with the whole layer.", "the_layer_alone_in_rev-vdW-DF2": {"copies_by_their_bonds": {"P to 1 Ru": 3}}, "search": "The learned potential PET-MAD began 36 scans and 80 guesses with the bonds half made, and refined the lowest.", "known_errors": ["Against 15 barriers of small molecules on Ru, Rh, Ir and NiAl, derived from measurements (three are those of functionals that match molecular beams, one of them RPBE), the mean absolute error was 0.41 eV (46% of the mean size) in rev-vdW-DF2, 0.50 (55%) in r²SCAN+rVV10, 0.35 (39%) in optB88-vdW and 0.16 (18%) in RPBE. On average rev-vdW-DF2 put the 7 from the gas 0.56 eV (77%) too low, the 5 splittings on the surface 0.29 eV (31%) too low and the 3 recombinations 0.28 eV (22%) too high. In rev-vdW-DF2, 29 differences between them of over 0.2 eV (0.87 on average) were 58% off, and 86% had the right sign. So rev-vdW-DF2 missed our pass mark (0.2 eV and 25%, with differences under 50% off and 85% right in sign). RPBE met it. Trends between faces are barely tested. No measured case had a halogen, a precursor or a large ligand, or was on Mo or a silicide.", "That check is of clean faces. Among spectators only two values were checked, water's binding among O on Ru and CO's barrier to burning among O on Rh (with 0.44 of a layer, against the measured 0.5), and the mean absolute error was 0.18 eV (20% of the mean size) in rev-vdW-DF2, 0.33 (37%) in r²SCAN+rVV10, 0.18 (21%) in optB88-vdW and 0.27 (30%) in RPBE. These are too few for a pass.", "A lower arrangement may exist. A fragment that is no step's reactant has seldom had such a start.", "Of 161 random states and tops on covered faces, a search twice as long from another seed found one lower by over 0.1 eV for 29 (18%), by 1.12 eV at most, and only a higher one for 25. It found one for 1 of the 2 that had none.", "In 14 random cases with no spin in the narrower cells, VASP's r²SCAN+rVV10 gave the saddles' heights over their two ends within 0.008 eV of this program's on average (1.0% of their mean size), and 0.04 eV at worst."], "outcome": "Its barrier is unknown, which doesn't show that the step is slow. The search with the potential found no path from these reactants to these products. That may mean that the layer leaves it no room or reacts with it, or only that the search failed.", "reaction_energy_eV": {"covered": {"rev-vdW-DF2": 1.55, "r²SCAN+rVV10": 1.58, "optB88-vdW": 1.62, "RPBE": 1.86, "range": "0.31 eV, 19% of their mean size (0.07 eV without RPBE)", "signs": "agree"}}, "doubts": ["Some of these results are doubtful; see the notes after them."], "notes_on_the_results": {"doubts": ["In rev-vdW-DF2 2 of 5 starts of CH3CHI* didn't stay as they were. The lowest of those became CH3CH* + I*, 2.78 eV below the given state, which may be short-lived."]}, "run_times": ["a search for a fragment's layers with the learned potential PET-MAD (96 atoms): 1,696 s on 16 vCPUs (AMD EPYC).", "anneals by molecular dynamics, and relaxations with a learned potential, and not DFT (76 atoms): 89 s on one shared H100.", "relaxations with a learned potential, and not DFT (76 atoms): 2 s on one shared H100.", "rev-vdW-DF2 relaxation of a slab in our DFT code, 4 runs (76 atoms): 71 to 138 s each on 16 vCPUs (AMD EPYC).", "rev-vdW-DF2 single point on a slab in our DFT code, with a search for lower electronic states (76 atoms): 214 s on 16 vCPUs (AMD EPYC).", "a search for a fragment's poses with the learned potential PET-MAD (72 atoms): 176 s on 16 vCPUs (AMD EPYC).", "a search for a step's saddles with the learned potential PET-MAD, 2 runs (72 to 84 atoms): 2,262 to 5,880 s each on 16 vCPUs (AMD EPYC, Intel Xeon).", "a search for a fragment's poses among spectators with the learned potential PET-MAD (84 atoms): 453 s on 16 vCPUs (Intel Xeon)."]}